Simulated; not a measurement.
{"step": "Al(CH3)3F* + RuF4* → Al(CH3)2F* + Ru(CH3)F4*", "face": "Ru(0001)", "about": "Part of a network of reactions for the thermal atomic layer deposition of Ru on itself. The slab was cut from the crystal at rev-vdW-DF2's lattice (a = 2.711, c = 4.276 Å), and is 6.4 Å thick, with its lowest 50% of atoms held. In rev-vdW-DF2's tests of this slab with Cl, CO and an adatom, a finer k-mesh than the energies' moved an energy of adsorption by up to 0.01 eV (0.5%), a wider cell (where the site was the same) by 0.01 eV (0.6%), and more held layers by 0.07 eV (3.3%), where the percentages are of those energies' mean size.", "method": "Plane-wave PAW DFT in our DFT code. rev-vdW-DF2 made the structures and vibrations, from starts that learned potentials proposed, and r²SCAN+rVV10, optB88-vdW and RPBE are single points on those structures. optB88-vdW is close kin to rev-vdW-DF2, so their agreement shows little, and RPBE has no dispersion, so it binds large fragments too weakly. A star marks what is adsorbed. Each fragment is alone in its cell on a clean face, where a film that grows is crowded and rough. Energies are electronic, with no zero-point energy unless they say so. The slab is Ru100, with its lowest 50 atoms held, in a cell of 1.59 nm² by 25 Å, with a dipole correction. Its k-mesh is 2×2 shifted for structures and 3×3 shifted for energies, which are extrapolated from a Gaussian smearing of 0.2 eV. Each energy had a search for lower electronic states. rev-vdW-DF2's also tested for a magnet, and the other methods have spin only where it found one. Wavenumbers are with the slab held still, so by the reduced mass the stretch of a bond to one of its atoms is too low, by up to about half where that atom is much the lighter. Reactants and products are each at their lowest found, and apart, from runs that aren't among those timed here. Atoms count as bonded within 1.22 times the sum of their covalent radii plus 0.1 Å, and hollows of different stacking aren't told apart.", "search": "The learned potential PET-MAD began 36 scans and 80 guesses with the bonds half made, and refined the lowest, which it also tried at 24 other places. Another learned potential climbed from 32 copies of the lowest tops. DFT tried 3 of the lowest paths, and a lower one may exist. Moves between sites and conformers are taken to be faster than the step. One calculator jumped between all these structures, which is the likely cause of any warning on its trajectory's energy.", "known_errors": ["Against 15 barriers of small molecules on Ru, Rh, Ir and NiAl, derived from measurements (three are those of functionals that match molecular beams, one of them RPBE), the mean absolute error was 0.41 eV (46% of the mean size) in rev-vdW-DF2, 0.50 (55%) in r²SCAN+rVV10, 0.35 (39%) in optB88-vdW and 0.16 (18%) in RPBE. On average rev-vdW-DF2 put the 7 from the gas 0.56 eV (77%) too low, the 5 splittings on the surface 0.29 eV (31%) too low and the 3 recombinations 0.28 eV (22%) too high. In rev-vdW-DF2, 29 differences between them of over 0.2 eV (0.87 on average) were 58% off, and 86% had the right sign. So rev-vdW-DF2 missed our pass mark (0.2 eV and 25%, with differences under 50% off and 85% right in sign). RPBE met it. Trends between faces are barely tested. No measured case had a halogen, a precursor or a large ligand, or was on Mo or a silicide.", "In all 26 whole reactions that were checked against tabulated enthalpies (of metal halides, carbonyls and RuO₄), all four methods put the way from the gaseous precursor to the film too far uphill, by a mean 1.6 to 1.9 eV a molecule (47% to 57% of the mean size). Their spread doesn't show this error, and how it's shared among the steps is unknown.", "A random 162 steps were searched again on PET-MAD alone, about three times as hard and from another seed. In rev-vdW-DF2 its top was over 0.1 eV lower (about 14% of a typical barrier) in 24, and that much higher in 11. Only 10 of the lower ones were converged saddles that lead to the products, and those were at most 0.5 eV lower.", "As a test of the program alone, VASP made r²SCAN+rVV10 single points on the same structures for 1099 steps of smaller fragments without spin. Its barriers differed from our DFT code's by a mean 0.004 eV (0.6% of their mean size), and by at most 0.03."], "outcome": "On the lowest proposed path DFT couldn't converge this step's saddle, so the barrier is only an estimate, which may be too high or too low. The top is no stationary point: DFT relaxed it with its reacting coordinates held where PET-MAD's path was highest, and with springs on any other bond within the adsorbate that was about to part. Its distances from the slab were held too, as a first relaxation slid away from that point or was otherwise unsound. ", "in_rev-vdW-DF2": {"apart": {"Al(CH3)3F*": "Al to 3 Ru; C to 2 Ru (×2); H to 1 Ru (×2); F to 1 Ru", "RuF4*": "Ru to 1 Ru; F to 1 Ru (×4)", "Ru(CH3)F4*": "Ru to 3 Ru; C to 1 Ru; H to 1 Ru; F to 1 Ru (×3)"}, "at_the_top": {"bonds_to_the_slab_Å": {"Al1–Ru(s)": [3.08, 3.1, 3.11], "C6–Ru(s)": [2.39], "C10–Ru(s)": [2.4], "F14–Ru(s)": [2.14], "Ru15–Ru(s)": [2.42, 2.57, 3.14], "F16–Ru(s)": [2.09], "F17–Ru(s)": [2.13], "F18–Ru(s)": [2.12]}, "own_bonds_Å": {"Al1–C2": 1.97, "Al1–C6": 2.04, "Al1–C10": 2.09, "Al1–F14": 1.76, "Ru15–F16": 1.97, "Ru15–F17": 2.04, "Ru15–F18": 2.03, "Ru15–F19": 1.96}, "bader_charge_e": -1.71, "bader_charges_e": {"Al1": 2.36, "C2": -0.67, "C6": -0.72, "C10": -0.68, "F14": -0.83, "Ru15": 1.14, "F16": -0.63, "F17": -0.64, "F18": -0.63, "F19": -0.63}, "work_function_eV": {"clean": 5.29, "with_it": 5.28}, "d_band_centre_of_the_bonded_atoms_when_clean_eV": -1.46, "largest_move_of_a_slab_atom_Å": 0.12, "wavenumbers_cm-1": "61i 20i 45 51 79 82 98 109 136 142 153 170 187 202 209 210 226 262 282 290 304 314 321 328 338 367 403 411 425 435 501 509 570 575 615 622 642 668 678 1152 1169 1178 1301 1317 1349 1357 1406 1407 2629 2639 2924 2926 2932 2999 3001 3003 3009"}}, "notes": ["Al(CH3)2F* has no energy, as it relaxed to AlF* + 2 CH3*.", "Whatever has over nine atoms other than H is in a wider cell than the rest. Each energy is taken against its own cell's clean slab.", "Past the top further bonds part, to give Ru(CH3)F3* + Al(CH3)F2* + CH3*, so the path doesn't end at the equation's products, and any backward rate follows only from detailed balance."], "doubts": ["Some of these results are doubtful; see the notes after them."], "notes_on_the_results": {"doubts": ["Al(CH3)3F* is 1.31 eV higher in rev-vdW-DF2 in the lowest pose found with no bond past the usual limit.", "Al(CH3)3F* has a pose 0.19 eV lower in rev-vdW-DF2 that counts as broken, though its Al–C distance is only 2.76 Å, so its energy depends on where a bond is taken to end."]}, "run_times": ["a search for a fragment's poses with the learned potential PET-MAD (114 atoms): 1,073 s on 16 vCPUs (AMD EPYC).", "a search for a step's saddles with the learned potential PET-MAD (119 atoms): 7,953 s on 16 vCPUs (AMD EPYC).", "rev-vdW-DF2 search for a saddle and its ends in our DFT code, with the learned potential PET-MAD choosing the steps, 2 runs (119 atoms): 12,304 to 15,523 s each on 16 vCPUs (AMD EPYC).", "rev-vdW-DF2 relaxation of a slab in our DFT code (100 atoms): 82 s on 16 vCPUs (AMD EPYC).", "rev-vdW-DF2 single point on a slab in our DFT code, with a search for lower electronic states, 3 runs (100 to 119 atoms): 47 to 1,429 s each on 16 vCPUs (AMD EPYC).", "r²SCAN+rVV10 single point on a slab in our DFT code, with a search for lower electronic states, 2 runs (100 to 119 atoms): 266 to 675 s each on 16 vCPUs (AMD EPYC).", "optB88-vdW single point on a slab in our DFT code, with a search for lower electronic states, 2 runs (100 to 119 atoms): 78 to 434 s each on 16 vCPUs (AMD EPYC, Intel Xeon).", "RPBE single point on a slab in our DFT code, with a search for lower electronic states, 2 runs (100 to 119 atoms): 54 to 144 s each on 16 vCPUs (AMD EPYC, Intel Xeon).", "searches for saddles and their ends with a learned potential, and not DFT (119 atoms): 33 s on one shared H100.", "rev-vdW-DF2 relaxation of a held top in our DFT code, with the learned potential PET-MAD choosing the steps (119 atoms): 154 s on 16 vCPUs (AMD EPYC).", "rev-vdW-DF2 force constants of an adsorbate by finite differences in our DFT code, 4 runs (119 atoms): 1,286 to 1,716 s each on 16 vCPUs (AMD EPYC, Intel Xeon)."]}